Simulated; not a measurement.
{"formula": "Rb3Ce3MgSe8", "space_group": "R-3m", "property": "magnetic ground state among collinear orders", "method": {"name": "r²SCAN+rVV10", "program": "dft", "known_error": "On compounds of Ce, Yb and the actinides in our tests, it told rightly whether a magnet has a net moment or is an antiferromagnet in 29 of 41, and gave moments to 30 of 43 that have no magnetic order. Its competing phases and elements may have used any of our builds. Put on one zero, their energies agreed within 0.13 meV per atom in nine of ten, but about one magnetic run in fifty ended in another state."}, "notes": ["The moments are spins alone, and a site's is that within a sphere whose radius is about 0.4 of its atom's shortest bond.", "The polarisation is averaged over about 0.1 eV.", "r²SCAN leaves the 4f electron of trivalent Ce at the Fermi level, which can make an insulator a metal. A partly filled 4f shell has several states in r²SCAN, and a calculation can end in one that is up to 0.1 eV per atom above the lowest.", "r²SCAN+rVV10 can give a metal moments that are too large, or that the real one lacks, and can choose the wrong order.", "The moment on Ce is the spin alone, without the orbital moment, which opposes the spin and is usually larger."], "caution": "Some of these results are doubtful; see the notes after them.", "values": {"magnetic_order": "ferromagnetic", "kind_of_order_is_decided_in_this_method": false, "net_moment_μB_per_formula_unit": 1.0, "magnetisation_T": 0.024, "site_moments_μB": {"Ce": 0.42}, "spin_polarisation_at_fermi_level_percent": 100, "whole_band_gap_of_the_insulating_spin_eV": 1.59, "list_of_orders": [{"order": "spins opposed in none of the Ce–Ce pairs at 4.20 Å and all at 8.34 Å", "energy_meV_per_magnetic_atom": 0.0}, {"order": "parallel spins", "energy_meV_per_magnetic_atom": 0}, {"order": "spins opposed in 2/3 of the Ce–Ce pairs at 4.20 Å and 1/3 at 8.34 Å", "energy_meV_per_magnetic_atom": 2.5}, {"order": "no moments", "energy_meV_per_magnetic_atom": 90}]}, "structure": {"cell": {"a": 8.407, "c": 23.943}, "sites": [["Rb", "9d", 0.5, 0, 0.5], ["Ce", "9e", 0.5, 0, 0], ["Mg", "3a", 0, 0, 0], ["Se", "6c", 0, 0, 0.2661], ["Se", "18h", 0.1642, 0.8358, 0.0633]], "relaxed_in": "r²SCAN+rVV10", "starting_structure": "a calculated one from the Alexandria database"}, "ground_state": {"method": "r²SCAN+rVV10", "program": "dft", "energy_above_hull_meV_per_atom": 66}, "notes_on_the_results": {"notes": ["By their coarse meshes of k-points, the list's energies can be several meV off.", "The magnetic order is undecided, since the lowest states are too close to rank with confidence. One of them has opposed spins and no net moment, and the values are for another.", "This is the lowest state found from five collinear starts. The list's distances and energies, per Ce, are from rougher runs with fewer k-points, on the structure relaxed from parallel spins. With the full k-points, and relaxed only where that promised a gain, the best other state lies within 0.1 meV per Ce of it.", "The ground state's Fermi level lies less than 0.1 eV above a gap of about 0.7 eV, with 1 electron between them for every 15 atoms, and less than 0.1 eV below a gap of about 0.4 eV, with 2 holes between them for every 15 atoms. It is a half-metal, with its gap in the minority spin."]}}